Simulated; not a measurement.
{"formula": "Ca2YAg9", "space_group": "R-3m", "property": "plasma frequency and Fermi velocity", "method": {"name": "r²SCAN", "program": "The DFT code and BoltzTraP2 26.3.1", "known_error": "In our tests on 28 metals, its plasma frequencies missed the measured ones by 13% in the median and were mostly too high, most of all in the magnets Fe and FeSn, at 1.7 and 2.6 times the measured."}, "notes": ["BoltzTraP2 interpolated the bands from 5538 irreducible k-points. The sums over the Fermi surface are at 300 K, without spin–orbit coupling. The plasma frequency is Drude's, unscreened. All electrons are taken to have one mean free path λ, which isn't calculated. Correlations that make electrons heavier are left out."], "structure": {"cell": {"a": 5.587, "c": 27.966}, "sites": [["Ca", "6c", 0, 0, 0.1407], ["Y", "3a", 0, 0, 0], ["Ag", "3b", 0, 0, 0.5], ["Ag", "6c", 0, 0, 0.3329], ["Ag", "18h", 0.1658, 0.8342, 0.2501]], "relaxed_in": "r²SCAN", "starting_structure": "a calculated one from the Alexandria database"}, "values": {"plasma_frequency_eV": 4.56, "rms_fermi_velocity_1e5_m_per_s": 5.72, "resistivity_times_mean_free_path_1e-16_ohm_m2": 14.9, "lowest_plasma_frequency_eV": 4.13, "highest_plasma_frequency_eV": 5.33, "resistivity_times_mean_free_path_along_best_axis_1e-16_ohm_m2": 11.4, "resistivity_times_mean_free_path_along_worst_axis_1e-16_ohm_m2": 17.5}, "ground_state": {"method": "r²SCAN", "program": "dft", "energy_above_hull_meV_per_atom": 57, "magnetic_order": "none"}, "notes_on_the_results": {"notes": ["The plasma frequency is 4.13 eV in the ab plane and 5.33 along c, with a root mean square of 4.56. On their own k-mesh, these sums have 0.51 states per eV and atom at the Fermi level.", "The resistivity times λ is 17.5 × 10⁻¹⁶ Ω m² in the ab plane and 11.4 along c, with a harmonic mean of 14.9."]}, "run_times": {"this_property": ["r²SCAN single point with band energies (12 atoms, 196 k-points, bands at 42 k-points): 39 s on 4 vCPUs (Intel Xeon).", "r²SCAN single point with band energies, 19 runs (12 atoms, 196 k-points): from 15 s (bands at 692 k-points) to 59 s (bands at 320 k-points) on 16 vCPUs, summing to 12 min.", "BoltzTraP2, band interpolation and Boltzmann transport, 5 runs (12 atoms, 9 bands): from 7 s (266 irreducible k-points) to 25 s (1,794 irreducible k-points) on 4 vCPUs (AMD EPYC), summing to 59 s.", "BoltzTraP2, band interpolation and Boltzmann transport (12 atoms, 9 bands, 5,538 irreducible k-points): 2.0 min on 32 vCPUs (AMD EPYC).", "Together these used 4.4 vCPU-hours."]}}